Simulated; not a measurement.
{"step": "Rh(CH2CHCH2)(CO)2* → Rh(CO)2* + CH2CHCH2*", "covered_by": "CH3*, 6 in the cell, or 5.9 a nm²", "face": "RhAl(110)", "about": "Part of a network of reactions for the thermal atomic layer deposition of RhAl on itself. The slab was cut from the crystal at rev-vdW-DF2's lattice (a = 2.990 Å), and is 6.4 Å thick, with its lowest 50% of atoms held and Al and Rh outermost. In rev-vdW-DF2 it had the lowest surface energy of 8 endings of 5 low-index faces that aren't polar, each in its smallest cell, at chemical potentials midway between those of the film's equilibria with its two neighbouring solids. In rev-vdW-DF2's tests of this slab with Cl, CO and an adatom, a finer k-mesh than the energies' moved an energy of adsorption by up to 0.04 eV (2.3%), a wider cell (where the site was the same) by 0.009 eV (0.5%), and more held layers by 0.06 eV (3.7%), where the percentages are of those energies' mean size.", "method": "Plane-wave PAW DFT in our DFT code. rev-vdW-DF2 made the structures and vibrations, from starts that learned potentials proposed, and r²SCAN+rVV10, optB88-vdW and RPBE are single points on those structures. optB88-vdW is close kin to rev-vdW-DF2, so their agreement shows little. RPBE has no dispersion, so it binds large fragments too weakly, to the slab and to each other. A star marks what is adsorbed. Energies are electronic, with no zero-point energy unless they say so. PET-MAD ran with D3 dispersion. The slab is Al32Rh32, with its lowest 32 atoms held, in a cell of 1.01 nm² by 25 Å, with a dipole correction. Its k-mesh is 2×2 shifted for structures and 3×3 for energies, which are extrapolated from a Gaussian smearing of 0.2 eV. Each energy had a search for lower electronic states. rev-vdW-DF2's also tested for a magnet, and the other methods have spin only where it found one. In a bond or a structure the slab's atoms are marked (s) and the layer's (l), and z is from the slab's highest atom under the layer alone. Atoms count as bonded within 1.22 times the sum of their covalent radii plus 0.1 Å, and hollows of different stacking aren't told apart. Wavenumbers are with the slab held still, so by the reduced mass the stretch of a bond to one of its atoms is too low, by up to about half where that atom is much the lighter. The layer is held still too, so the stretch of a heavy atom's bond to one of its light atoms can be several times too low. The layer's copies are spectators, and whatever the equation names is added to them. Every structure has that same count, which stay whole on the slab but are arranged anew, and its energy is taken against the layer alone, as its own search arranged it, which needn't be the lowest way. What is added can squeeze the spectators into the rest of a small cell, which can cost more than on a wide face at this coverage. Only a metal atom that is added, bare or in a complex, may bond to spectators, and not if one of its ligands is their like. Any other bond to one counts as another species, and so as another step. Whether such a layer would form, or last at a process's temperature, isn't tested here. Each reactant and product is at its lowest found, in a cell of its own with the whole layer. But Rh(CH2CHCH2)(CO)2* was sought by landing the free molecule, so a lower form may lie behind a barrier. A path may pass through such a form, and the values still count from the given one.", "the_layer_alone_in_rev-vdW-DF2": {"copies_by_their_bonds": {"C to 1 Rh": 4, "C to 1 Al and 1 Rh": 2}}, "search": "The learned potential PET-MAD began 32 scans, tried tops in 96 further arrangements of the spectators, and refined the lowest. DFT tried 3 of its lowest paths, and a lower one may exist. Moves between sites, of the spectators too, are taken to be faster than the step.", "known_errors": ["Against 15 barriers of small molecules on Ru, Rh, Ir and NiAl, derived from measurements (three are those of functionals that match molecular beams, one of them RPBE), the mean absolute error was 0.41 eV (46% of the mean size) in rev-vdW-DF2, 0.50 (55%) in r²SCAN+rVV10, 0.35 (39%) in optB88-vdW and 0.16 (18%) in RPBE. On average rev-vdW-DF2 put the 7 from the gas 0.56 eV (77%) too low, the 5 splittings on the surface 0.29 eV (31%) too low and the 3 recombinations 0.28 eV (22%) too high. In rev-vdW-DF2, 29 differences between them of over 0.2 eV (0.87 on average) were 58% off, and 86% had the right sign. So rev-vdW-DF2 missed our pass mark (0.2 eV and 25%, with differences under 50% off and 85% right in sign). RPBE met it. Trends between faces are barely tested. No measured case had a halogen, a precursor or a large ligand, or was on Mo or a silicide.", "In all 26 whole reactions that were checked against tabulated enthalpies (of metal halides, carbonyls and RuO₄), all four methods put the way from the gaseous precursor to the film too far uphill, by a mean 1.6 to 1.9 eV a molecule (47% to 57% of the mean size). Their spread doesn't show this error, and how it's shared among the steps is unknown.", "That check is of clean faces. Among spectators only two values were checked, water's binding among O on Ru and CO's barrier to burning among O on Rh (with 0.44 of a layer, against the measured 0.5), and the mean absolute error was 0.18 eV (20% of the mean size) in rev-vdW-DF2, 0.33 (37%) in r²SCAN+rVV10, 0.18 (21%) in optB88-vdW and 0.27 (30%) in RPBE. These are too few for a pass.", "A lower arrangement may exist. A fragment that is no step's reactant has seldom had such a start.", "Of 161 random states and tops on covered faces, a search twice as long from another seed found one lower by over 0.1 eV for 29 (18%), by 1.12 eV at most, and only a higher one for 25. It found one for 1 of the 2 that had none.", "In 14 random cases with no spin in the narrower cells, VASP's r²SCAN+rVV10 gave the saddles' heights over their two ends within 0.008 eV of this program's on average (1.0% of their mean size), and 0.04 eV at worst."], "outcome": "The top is a saddle that was converged on DFT's forces, with a negative curvature along its mode. DFT relaxations from its two sides gave the structures before and after it. Those could stop at 0.05 eV/Å, so either may be a shelf and no true minimum. The saddle's mode hardly changes the reacting Rh–C distance, so it's mainly another motion, such as a turn, a slide or an approach to the slab.", "top_above_the_reactants_eV": {"covered": {"rev-vdW-DF2": 1.85, "r²SCAN+rVV10": 1.94, "optB88-vdW": 1.78, "RPBE": 2.11, "range": "0.33 eV, 17% of their mean size (0.16 eV without RPBE)"}, "clean": {"rev-vdW-DF2": 0.53, "r²SCAN+rVV10": 0.51, "optB88-vdW": 0.51, "RPBE": 0.77}}, "top_above_the_free_molecule_eV": {"covered": {"rev-vdW-DF2": -0.32, "r²SCAN+rVV10": -0.73, "optB88-vdW": -0.33, "RPBE": 2.32, "range": "3.05 eV, 330% of their mean size (0.41 eV without RPBE)", "signs": "differ, but only by RPBE's"}, "clean": {"rev-vdW-DF2": -2.42, "r²SCAN+rVV10": -2.82, "optB88-vdW": -2.38, "RPBE": -0.69}}, "rise_of_the_top_from_the_clean_face_eV": {"rev-vdW-DF2": 2.11, "r²SCAN+rVV10": 2.09, "optB88-vdW": 2.05, "RPBE": 3.02, "range": "0.97 eV, 42% of their mean size (0.06 eV without RPBE)", "signs": "agree"}, "entrance": "PET-MAD pressed the molecule through the layer onto the slab and lifted it off in several ways, and DFT relaxed only the highest point of the lowest one or two, with the height of its centre held and springs that keep its bonds from stretching far, which can raise it. A point whose layer then moved by over 0.8 Å is passed over, so the easiest way in may be lower. It lay 3.4 Å from the slab, and at -0.17 eV against the free molecule in rev-vdW-DF2. So no clear barrier over the gas was seen, but the potential may hide one further in. The layer moved by up to 0.6 Å in that relaxation, so a point further in may lie higher.", "rates": {"about": "By transition-state theory, at kT/h over the highest in free energy of the top and the two sides, with no tunnelling, diffusion or count of equivalent paths. Where two fragments meet, a constant is per site, and is to be multiplied by both coverages. The adsorbate's atoms vibrate harmonically on a rigid slab, with imaginary modes and those under 50 cm⁻¹ raised to that, which understates the entropy of what is loosely bound. They leave out the layer's own vibrations and the entropy of its arrangements. The products apart have no energy here, so no rise to them is counted.", "°C": [200, 300, 400], "forward": {"rev-vdW-DF2_zero_point_change_to_the_top_eV": -0.06, "rev-vdW-DF2_prefactor_over_the_top_at_300_°C_per_s": "7.2e+12", "log10_rate_constant_per_s": {"rev-vdW-DF2": [-6.3, -2.9, -0.5], "r²SCAN+rVV10": [-7.3, -3.7, -1.2], "optB88-vdW": [-5.5, -2.2, 0.1], "RPBE": [-9.0, -5.2, -2.4], "range": [3.5, 3.0, 2.5], "range_without_RPBE": [1.8, 1.5, 1.3]}}, "from_the_gas": {"about": "Of an ideal gas that is trapped at every collision, and then either leaves or takes this step, on 15 sites a nm². It assumes a free way to where the path begins, which may be a ready hole in the layer, so the real chance may be orders of magnitude lower.", "collisions_per_site_and_s_at_10_Pa": [5700.0, 5200.0, 4800.0], "log10_chance_per_collision_if_the_way_in_is_free": {"rev-vdW-DF2": [-3.9, -4.3, -4.6], "r²SCAN+rVV10": [-0.1, -0.8, -1.6], "optB88-vdW": [-3.7, -4.2, -4.5], "RPBE": [-32.0, -27.6, -24.4], "range": [31.9, 26.8, 22.8], "range_without_RPBE": [3.8, 3.5, 3.0]}}}, "in_rev-vdW-DF2": {"apart": {"Rh(CH2CHCH2)(CO)2*": "Rh to 1 Al and 2 Rh; C to 1 Rh (×2)"}, "along_the_path": {"before": {"eV_against_the_top_on_the_structures_mesh": -0.59, "parting_Rh1–C5_Å": 2.36, "bonded": "Rh to 2 Al and 2 Rh; C to 1 Rh (×3)"}, "top": {"eV_against_the_top_on_the_structures_mesh": 0.0, "parting_Rh1–C5_Å": 2.65, "bonded": "Rh to 2 Al and 2 Rh; C to 1 Rh (×3)"}, "after": {"eV_against_the_top_on_the_structures_mesh": -0.03, "parting_Rh1–C5_Å": 2.85, "bonded": "Rh to 2 Al and 2 Rh; C to 1 Rh (×3)"}}, "at_the_top": {"bonds_to_the_slab_Å": {"Rh1–Al(s)": [2.36, 2.42], "Rh1–Rh(s)": [2.75, 2.76], "C7–Rh(s)": [2.26], "C10–Rh(s)": [1.98], "C12–Rh(s)": [2.11]}, "own_bonds_Å": {"C2–C5": 1.35, "C5–C7": 1.48, "Rh1–C10": 2.09, "C10–O11": 1.19, "Rh1–C12": 1.97, "C12–O13": 1.18}, "bader_charge_e": -1.44, "bader_charges_e": {"Rh1": -0.54, "C2": -0.06, "C5": -0.06, "C7": -0.14, "C10": 0.74, "O11": -1.12, "C12": 0.79, "O13": -1.11}, "work_function_eV": {"the_layer_alone": 4.5, "with_it": 4.69}, "wavenumbers_cm-1": "133i 96 110 115 132 167 168 173 183 202 217 239 301 334 373 390 410 423 454 490 618 637 874 911 973 979 1024 1169 1256 1391 1424 1575 1760 1793 2936 3003 3054 3065 3136", "to_the_nearest_spectators_Å": ["H8–H(l) 1.91", "H9–H(l) 1.92", "H8–H(l) 2.05"], "structure_Å": "Rh1 0.00 0.00 1.70; C2 -1.46 -1.99 3.81; H3 -2.31 -2.66 3.85; H4 -1.51 -1.10 4.44; C5 -0.36 -2.25 3.06; H6 0.50 -1.58 3.24; C7 -0.08 -3.46 2.26; H8 -0.77 -4.27 2.53; H9 0.93 -3.80 2.51; C10 2.01 -0.55 1.85; O11 2.67 -0.42 2.82; C12 -1.67 0.98 2.06; O13 -2.28 1.31 3.02; Al(s) 0.87 1.34 -0.13; Al(s) -0.91 -1.25 -0.09; Rh(s) -1.74 1.26 -0.02; Rh(s) 1.82 -1.10 -0.05; Rh(s) 0.02 -3.57 0.01; H(l) -2.07 -5.67 2.58; H(l) 2.46 -4.95 2.33; H(l) -2.62 -3.61 1.95"}}, "notes": ["In RPBE the reactant lies above the free molecule at this structure, so barriers and rates from that state mean little there."], "run_times": ["a search for a fragment's layers with the learned potential PET-MAD (120 atoms): 3,419 s on 16 vCPUs (AMD EPYC).", "anneals by molecular dynamics, and relaxations with a learned potential, and not DFT (88 atoms): 93 s on one shared H100.", "relaxations with a learned potential, and not DFT (88 atoms): 2 s on one shared H100.", "rev-vdW-DF2 relaxation of a slab in our DFT code, 5 runs (88 atoms): 100 to 249 s each on 16 vCPUs (AMD EPYC, Intel Xeon).", "rev-vdW-DF2 single point on a slab in our DFT code, with a search for lower electronic states, 4 runs (88 to 101 atoms): 44 to 303 s each on 16 vCPUs (Intel Xeon).", "a search for a fragment's poses with the learned potential PET-MAD (77 atoms): 790 s on 16 vCPUs (AMD EPYC).", "a search for a step's saddles with the learned potential PET-MAD, 3 runs (77 to 101 atoms): 1,242 to 4,141 s each on 16 vCPUs (Intel Xeon).", "a search for a fragment's poses among spectators with the learned potential PET-MAD (101 atoms): 1,220 s on 16 vCPUs (Intel Xeon).", "rev-vdW-DF2 search for a saddle and its ends in our DFT code, with the learned potential PET-MAD choosing the steps, 3 runs (101 atoms): 588 to 1,797 s each on 16 vCPUs (Intel Xeon).", "r²SCAN+rVV10 single point on a slab in our DFT code, with a search for lower electronic states, 2 runs (88 to 101 atoms): 168 to 411 s each on 16 vCPUs (Intel Xeon).", "optB88-vdW single point on a slab in our DFT code, with a search for lower electronic states, 2 runs (88 to 101 atoms): 54 to 68 s each on 16 vCPUs (Intel Xeon).", "RPBE single point on a slab in our DFT code, with a search for lower electronic states, 2 runs (88 to 101 atoms): 41 to 44 s each on 16 vCPUs (Intel Xeon).", "rev-vdW-DF2 force constants of an adsorbate by finite differences in our DFT code, 3 runs (101 atoms): 294 to 500 s each on 16 vCPUs (AMD EPYC, Intel Xeon)."]}